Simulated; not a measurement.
{"formula": "Cs2CrSe2S", "space_group": "C2/c", "property": "magnetic ordering temperature, exchange couplings and magnons", "method": {"name": "r²SCAN+rVV10 fit to collinear orders' energies, with a classical Monte Carlo", "program": "The DFT code and UppASD 6.0.2", "known_error": "On insulators in our tests, it came within a quarter of the measured ordering temperature for 8 of 17, and was mostly too high."}, "notes": ["The couplings are from the energies of collinear orders, with the relaxed crystal held. 10 runs were made, in cells of up to 24 atoms. The k-meshes have 30 to 50 points.", "The Curie–Weiss temperature is much rougher than an ordering temperature, and can have the wrong sign where couplings compete.", "A coupling's neighbours are the number of such pairs that an atom of its first site has, on average.", "With the same couplings, quantum spins S would have mean-field and Curie–Weiss temperatures (S + 1)/S times as large as these classical ones.", "For Cr, Mn, Fe and Ni, r²SCAN's couplings are about 1.2 to 2.2 times too strong (judging by Alaei et al., arXiv:2504.15764). Classical spins order too low, which partly hides that in the temperature.", "The remaining notes are on the crystal's structure and ground state.", "Without a U, the gap in r²SCAN+rVV10 of a compound with moments on an open d shell can be several times too narrow.", "r²SCAN+rVV10 can choose the wrong magnetic order, or give one to a crystal that really has none."], "caution": "Some of these results are doubtful; see the notes after them.", "structure": {"cell": {"a": 12.772, "b": 8.946, "c": 6.853, "beta": 95.83}, "sites": [["Cs", "8f", 0.1519, 0.149, 0.1966], ["Cr", "4e", 0, 0.577, 0.25], ["Se", "8f", 0.1239, 0.4643, 0.4876], ["S", "4e", 0, 0.8204, 0.25]], "relaxed_in": "r²SCAN+rVV10", "starting_structure": "a calculated one, made by putting other elements into a structure from the Materials Project or the Crystallography Open Database and relaxing it with the learned potential PET-OMat"}, "values": {"curie_temperature_K": null, "mean_field_temperature_K": 179, "curie_weiss_temperature_K": 179, "model_keeps_the_order": true, "magnon_bandwidth_meV": 86, "mean_spins_with_what_they_induce_μB": {"Cr": 2.0}, "chief_couplings": [{"pair": "Cr–Cr", "distance_Å": 3.69, "neighbours": 2, "J_meV": 21.5}, {"pair": "Cr–Cr", "distance_Å": 6.85, "neighbours": 2, "J_meV": 1.7}]}, "ground_state": {"method": "r²SCAN+rVV10", "program": "dft", "energy_above_hull_meV_per_atom": 74, "magnetic_order": "ferromagnetic"}, "notes_on_the_results": {"notes": ["They are fitted to E = −Σ J e·e over pairs of unit vectors, so a positive J favours parallel spins. There are 3 couplings, out to 7.6 Å, which take in those of longer bonds. Of the couplings, 1 is too small to tell from none, and taken as none. The fit misses the energies by 0.41 meV per spin, where those energies span 44 meV per spin.", "All of one atom's couplings add up to: Cr +46.4 meV.", "In the model this order is stable against every small turn, so no spiral, canting or other order lies lower.", "In a classical Monte Carlo (UppASD) it orders at 6.1 K, against 179 K in mean field. Its couplings of over a twentieth of the strongest join the spins only into chains. The Monte Carlo's figure then rests on what little holds the order together, and on the shape of the sample that was simulated, so it isn't given as a value. Whether and where the real crystal orders would also depend on quantum fluctuations and on the anisotropy, which is left out.", "The magnons are from linear spin-wave theory without anisotropy, and some spins twist almost freely, at least in one direction, so no stiffness is given for the long waves."]}, "run_times": {"this_property": ["r²SCAN+rVV10 single point, 10 runs (spin-polarised): from 11 s to 47 s (both of those: 24 atoms, 32 k-points) on 16 vCPUs, summing to 4.2 min.", "UppASD, classical Heisenberg Monte Carlo temperature scan with the model's ground state and spin waves (2 spins and 4 couplings per cell, supercells of some thousands of spins): 19 s on 16 vCPUs (AMD EPYC).", "Together these used 71 vCPU-minutes."]}}